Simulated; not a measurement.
{"formula": "TaH", "space_group": "Cccm", "property": "Seebeck coefficient against doping and temperature", "of": {"carriers": "electrons"}, "method": {"name": "Boltzmann equation at a constant relaxation time, on HSE06's bands with spin–orbit coupling, as our own script fitted them to its levels and r²SCAN's", "program": "The DFT code and BoltzTraP2 26.3.1", "known_error": "In our tests on five undoped semimetals at 300 K, it had the wrong sign in two, and missed the measured coefficients by 8 to 79 μV/K, while it gave another, Fe₂VAl, a false gap of about 1 eV. In later tests with the DFT code on ScAs and WSi₂, whose bands overlap by over 1 eV, it had the right signs, and missed their small coefficients by up to 7 μV/K. Our only test on a doped crystal whose bands overlap by over 0.1 eV in r²SCAN was Cu₃SbSe₄, which is really a semiconductor, and there it missed measured coefficients by up to 370 μV/K."}, "notes": ["Each mass is that of one parabolic band with as many electrons and the same conductivity or Seebeck coefficient. Those are of the electrons alone, and count the undoped crystal's own among them.", "The values without an axis are for grains of all orientations side by side.", "While one sign of carrier conducts, the coefficient depends on how the relaxation time changes with energy, and not on its length. The second set of values has scattering in proportion to the density of states, which in doped crystals missed measurements by more, nearly always falling short, and sometimes had the wrong sign. Among undoped semimetals it had the measured sign in CoSi, NbP, NbAs, TaAs and ScAs, but on r²SCAN's bands not in Fe₂VAl.", "Doping only moves the Fermi level in the static crystal's bands, which is crude at 10²¹ per cm³. Phonon drag and polarons are left out, and whether the crystal can be so doped or so heated isn't calculated."], "caution": "Some of these results are doubtful; see the notes after them.", "values": {"seebeck_coefficient_microvolt_per_K": null}, "structure": {"cell": {"a": 3.509, "b": 4.793, "c": 4.851}, "sites": [["Ta", "4e", 0.25, 0.25, 0], ["H", "4a", 0, 0, 0.25]], "relaxed_in": "r²SCAN", "starting_structure": "a calculated one from the Materials Cloud three-dimensional crystals database, as copied in the data set Massive Atomic Diversity"}, "ground_state": {"method": "r²SCAN", "program": "dft", "energy_above_hull_meV_per_atom": 0, "magnetic_order": "none"}, "notes_on_the_results": {"notes": ["The fit to HSE06's levels misses by more than our check allows. The interpolation misses further points by about 28 meV and puts a band edge 73 meV beyond every calculated level, which is more than our check allows. So the figures are only a guide, and aren't counted as this crystal's values.", "The bands are r²SCAN's, corrected by a fit to HSE06's own levels at 92 k-points. Near the edges the fit misses a point that is left out of it by about 44 meV, on average.", "The bands have an overlap of 4.24 eV, against an overlap of 3.74 eV in r²SCAN with spin–orbit coupling. A narrow gap or an overlap can change much with the method, and these results with it.", "Within 0.3 eV of their bottom, the conduction bands have minima at a point near k = (0.17, 0.48, 0.5) (4 valleys). Here k is in the reciprocal axes of the conventional cell. Valleys with a barrier of under 15 meV between them count as one.", "BoltzTraP2 interpolated the bands from 703 k-points that symmetry leaves distinct, and misses further points in and around the overlap by about 28 meV.", "If the real crystal has a gap, even HSE06 may leave it too narrow or closed, since the structure was relaxed without one, which can move the bonds that set it.", "The undoped crystal's own electrons and holes change the coefficient by 10 μV/K or more up to 10²¹ per cm³ at 300 K, up to 10²¹ at 600 K and up to 10²¹ at 900 K, and the second set's often at heavier doping and lower temperature too. Those values hang on the overlap, and on giving electrons and holes the same relaxation time.", "The undoped values hang on the overlap, and the coefficient above all on the assumption that electrons and holes have the same relaxation time. At 600 and 900 K the two sets disagree even in its sign, so the bands alone don't settle it.", "The highest power factor is sought among the dopings of 10¹⁷ to 10²¹ per cm³ that give the coefficient the carriers' own sign, and leave the Fermi level within 0.5 eV of the overlap. At 600 and 900 K it is still rising at one of those limits. At 300, 600 and 900 K its coefficient is under 100 μV/K in size, so the carriers' own conduction of heat would leave a poor thermoelectric."]}, "run_times": {"this_property": ["r²SCAN+SOC single point with band energies, 6 runs (4 atoms, 1,152 k-points): from 6 s (bands at 40 k-points) to 10 s (bands at 294 k-points) on 16 vCPUs (AMD EPYC), summing to 49 s.", "Gaussian-process model of a hybrid's correction to the bands, 4 runs: 1 to 2 s each on 4 vCPUs (AMD EPYC), summing to 5 s.", "HSE06+SOC single point with band energies, 3 runs (4 atoms, 180 k-points, light settings): from 13 s (bands at 17 k-points) to 16 s (bands at 7 k-points) on 16 vCPUs (AMD EPYC), summing to 45 s.", "BoltzTraP2, band interpolation and Boltzmann transport (4 atoms, 9 bands, 703 irreducible k-points): 22 s on 4 vCPUs (AMD EPYC).", "BoltzTraP2, band interpolation and search for valleys (4 atoms, 9 bands, 703 irreducible k-points): 10 s on 4 vCPUs (AMD EPYC).", "Together these used 28 vCPU-minutes."]}}